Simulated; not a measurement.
{"material": "amorphous SiO₂/largely crystalline HfO₂ with an oxide layer of 75% Ga and 25% Y", "family": "dipole layers between amorphous silica and largely crystalline hafnia", "design": {"dopant": "Ga", "codopant": "Y", "share": 25}, "added_cations_1e14_per_cm2": {"Ga": 5.44, "Y": 1.81}, "method": "Learned potentials made this structure. NEP89 quenched the two films, and PET-MAD relaxed them, and then, with every mass set to 25 u, melted the middle of the stack at 5000 K, held it at 3200 K for 4.5 ps, cooled it to 1400 K in 9 ps and then to 100 K, and relaxed it. r²SCAN at 500 eV (PAW, Γ point, dipole correction) then relaxed it for up to 12 steps, towards 0.12 eV/Å. Atoms tagged 0 stayed where the potentials put them, and those tagged 2 moved as one body. The undoped stacks' and crystalline oxides' values were calculated beforehand in the DFT code, with the same PAW files. A threshold shift is the vacuum step of a blank, which is the same stack with a layer of HfO₂, less this stack's.", "check_against_measurements": "This method missed its check: for six elements, differences between mean shifts were 0.32 V off, where 0.25 was allowed and predicting no change gives 0.44. That supports a large change's direction, and not its size. The other quantities are unchecked. No measured shift was compared for Ga. Measured with Y alone, in other stacks: −0.14 V for 0.1 nm of its oxide, and −0.22 V for 0.7 nm (Zheng et al., IEEE Transactions on Electron Devices, 2022).", "limits": "There is no silicon channel, gate metal or fixed charge, and the layer was put at the interface by hand. The potentials have no explicit long-range electrostatics. PET-MAD's energies favour large dipoles more than r²SCAN's do, so it probably exaggerates differences between layers. The slab's free faces can set its gap. The melt's height is fixed by an assumed volume for each oxide, which the added thickness mostly repeats.", "note": "This is one small glass. Its step scatters from glass to glass by 0.6 to 1.2 V, depending on the layer, so only the mean of many is a prediction. A state's shares are as the DFT code divides it among the atoms, and another division would give other shares.", "zero_of_the_shifts": "The blank only adds HfO₂ to HfO₂, which should shift nothing, yet its vacuum step lies 0.26 ± 0.05 V from that of the stack with no layer, for an unknown cause. So the zero of these shifts is unsure by about that much, and those from the blank were mostly more negative than the measured ones. This layer's mean shift is negative from the blank and positive from the stack with no layer, so the calculation doesn't show which way it moves a threshold.", "threshold_shift_of_all_cells_V": {"mean": -0.03, "standard_error": 0.063, "cells": 128, "mean_from_the_stack_with_no_layer": 0.234}, "r2SCAN": {"vacuum_step_hafnia_less_silica_eV": -1.124, "slab_gap_eV": 3.383, "highest_filled_state_shares": {"O": 0.96, "Si": 0.0, "Hf": 0.04, "Ga": 0.0, "Y": 0.0}, "lowest_empty_state_shares": {"O": 0.53, "Si": 0.0, "Hf": 0.1, "Ga": 0.35, "Y": 0.01}, "threshold_shift_V": -0.258, "largest_force_left_eV_per_angstrom": 0.109, "dopants": {"Ga": {"effective_coordination_number": 3.77, "oxygen_bond_angstrom": 1.864, "share_of_its_oxygens_on_Si": 0.16, "share_of_its_oxygens_on_Hf": 0.79}, "Y": {"effective_coordination_number": 4.86, "oxygen_bond_angstrom": 2.235, "share_of_its_oxygens_on_Si": 0.5, "share_of_its_oxygens_on_Hf": 0.5}}, "Si_O_Si_bridges": 42, "oxygens_on_one_Si": 12, "O_O_bonds": 0}, "structure_from_the_learned_potentials": {"cell_angstrom": [10.5, 10.5, 29.0], "elements": "O O O O O O O O Si O Si O O O Si O Si O O Si O Si O O Si Si Si O O O Si O O O Si O Si O O O Si O O O O O O O O Si Si Si Si O Si O O O O Si O O Si O Si O Si O O O Si Si Hf O O Hf Hf O O O O Hf O O O O O Hf O Hf O O O O Hf O O Hf O Hf O Hf O O O O O O Hf O O O O Hf Hf Hf O Hf O O Hf O O O Hf O Hf O O O Hf Hf O O Hf O Hf O O O Hf O Hf O Ga O O O Ga O O O O Ga O Y O O O Ga Y Ga Ga O", "tags": "00101010110110110010100000011110010101010110100010100010111100111010101121212222121221211112112121121212221122221211212211212212212211211112121111111111111111111111", "positions_angstrom": [[5.346, 7.885, 5.592], [6.791, 5.822, 5.993], [8.799, 9.815, 10.316], [0.037, 2.566, 6.808], [5.109, 6.296, 11.235], [3.437, 4.273, 8.227], [7.543, 6.782, 12.124], [1.665, 0.792, 5.84], [4.96, 9.983, 13.282], [5.77, 2.712, 12.31], [1.586, 2.216, 6.602], [7.332, 5.17, 10.043], [4.954, 8.535, 12.568], [2.336, 8.826, 7.338], [8.003, 0.586, 9.598], [1.779, 3.576, 10.098], [7.77, 0.373, 6.441], [4.191, 5.452, 5.969], [8.322, 1.882, 12.479], [1.474, 7.513, 7.815], [1.158, 4.621, 15.337], [8.383, 5.905, 6.262], [7.542, 0.557, 8.036], [5.347, 9.317, 7.789], [9.937, 8.491, 6.052], [5.214, 8.133, 8.903], [2.143, 9.734, 5.977], [0.858, 5.791, 11.484], [6.415, 0.233, 13.056], [4.087, 8.42, 10.002], [9.647, 1.961, 11.432], [5.153, 6.782, 7.988], [8.458, 3.424, 8.128], [2.177, 3.528, 13.104], [2.932, 2.97, 9.042], [0.013, 6.967, 15.446], [5.375, 6.476, 6.391], [7.708, 4.511, 14.185], [8.534, 5.994, 7.887], [2.689, 7.437, 11.878], [9.028, 3.075, 6.63], [6.712, 0.884, 10.535], [9.997, 4.828, 9.606], [8.937, 9.77, 6.142], [0.331, 8.451, 11.341], [9.098, 7.178, 5.516], [3.725, 9.862, 5.536], [1.899, 6.135, 7.035], [9.027, 1.824, 9.949], [8.52, 4.809, 8.998], [4.211, 7.648, 11.444], [2.922, 4.879, 6.796], [5.168, 9.394, 6.16], [10.449, 7.977, 7.507], [9.883, 9.719, 11.55], [0.84, 8.941, 5.273], [6.582, 7.811, 9.789], [10.262, 3.396, 11.734], [0.139, 0.688, 11.61], [0.55, 4.405, 10.732], [6.382, 10.398, 5.727], [2.355, 1.893, 7.989], [1.347, 7.247, 10.993], [3.984, 2.287, 9.98], [6.714, 1.495, 12.041], [8.192, 1.866, 5.933], [1.42, 3.254, 14.467], [2.261, 3.598, 6.004], [1.624, 7.239, 9.399], [8.988, 4.465, 5.778], [8.988, 9.517, 14.627], [6.7, 6.496, 10.782], [3.902, 2.403, 23.302], [8.032, 6.09, 16.2], [2.614, 4.156, 23.672], [0.31, 2.459, 18.99], [1.237, 4.155, 22.202], [0.115, 9.405, 21.905], [7.895, 5.898, 21.711], [7.889, 9.4, 21.71], [8.04, 9.189, 18.152], [3.899, 9.403, 23.302], [1.333, 6.488, 17.693], [5.368, 5.904, 21.904], [5.053, 7.653, 23.723], [3.831, 4.965, 19.231], [2.641, 9.403, 21.719], [0.487, 5.778, 19.402], [2.479, 2.416, 15.447], [7.436, 6.538, 14.095], [8.272, 0.314, 15.47], [7.859, 7.652, 23.663], [6.475, 0.741, 19.95], [0.534, 1.329, 17.247], [1.236, 7.656, 22.204], [6.228, 5.626, 17.861], [2.608, 0.653, 23.673], [1.369, 8.095, 16.338], [3.845, 9.448, 19.053], [3.905, 5.903, 23.3], [8.832, 3.652, 16.324], [6.488, 4.155, 22.197], [5.2, 9.63, 14.896], [10.3, 7.656, 23.727], [5.055, 4.154, 23.724], [2.611, 7.656, 23.675], [0.644, 9.183, 18.04], [6.433, 4.139, 20.156], [9.148, 9.403, 23.294], [2.645, 5.907, 21.718], [0.117, 2.406, 21.906], [5.364, 9.406, 21.907], [1.422, 3.981, 20.142], [9.15, 2.404, 23.295], [5.791, 9.653, 18.838], [6.712, 4.32, 16.344], [5.051, 0.655, 23.726], [8.537, 2.741, 14.553], [7.858, 0.656, 23.659], [10.298, 0.654, 23.723], [9.561, 10.318, 17.469], [9.105, 1.24, 18.834], [7.861, 4.157, 23.672], [6.299, 7.478, 19.752], [6.481, 0.655, 22.194], [7.891, 2.412, 21.711], [10.068, 5.36, 16.513], [0.12, 5.906, 21.91], [10.302, 4.153, 23.725], [1.247, 7.572, 20.102], [1.234, 0.655, 22.202], [9.149, 5.902, 23.297], [9.343, 3.674, 19.592], [9.32, 6.27, 18.436], [6.484, 7.655, 22.193], [3.193, 7.121, 16.044], [1.995, 9.421, 19.616], [0.011, 2.423, 14.357], [3.402, 2.257, 18.593], [2.643, 2.401, 21.72], [7.517, 7.193, 17.914], [5.365, 2.406, 21.906], [7.661, 2.557, 19.599], [4.718, 3.813, 16.443], [4.936, 2.336, 17.602], [1.26, 0.749, 20.021], [0.75, 4.172, 17.858], [9.271, 9.656, 13.055], [3.229, 3.384, 20.007], [5.669, 6.494, 14.852], [6.709, 2.912, 17.86], [10.303, 9.536, 15.599], [5.87, 8.316, 17.202], [6.354, 0.505, 15.606], [6.66, 2.287, 15.215], [2.864, 4.927, 16.87], [7.955, 8.327, 14.8], [2.504, 9.76, 15.994], [3.761, 0.433, 12.918], [1.919, 0.891, 16.147], [3.662, 2.414, 12.059], [4.831, 7.895, 15.75], [5.506, 5.671, 19.612], [5.507, 0.559, 17.271]]}, "structure_after_r2SCAN": {"cell_angstrom": [10.5, 10.5, 29.0], "elements": "O O O O O O O O Si O Si O O O Si O Si O O Si O Si O O Si Si Si O O O Si O O O Si O Si O O O Si O O O O O O O O Si Si Si Si O Si O O O O Si O O Si O Si O Si O O O Si Si Hf O O Hf Hf O O O O Hf O O O O O Hf O Hf O O O O Hf O O Hf O Hf O Hf O O O O O O Hf O O O O Hf Hf Hf O Hf O O Hf O O O Hf O Hf O O O Hf Hf O O Hf O Hf O O O Hf O Hf O Ga O O O Ga O O O O Ga O Y O O O Ga Y Ga Ga O", "tags": "00101010110110110010100000011110010101010110100010100010111100111010101121212222121221211112112121121212221122221211212211212212212211211112121111111111111111111111", "positions_angstrom": [[5.346, 7.885, 5.592], [6.791, 5.822, 5.993], [8.788, 9.754, 10.303], [0.037, 2.566, 6.808], [5.049, 6.217, 11.142], [3.437, 4.273, 8.227], [7.471, 6.638, 12.127], [1.665, 0.792, 5.84], [5.004, 9.815, 13.287], [5.774, 2.559, 12.372], [1.586, 2.216, 6.602], [7.288, 5.128, 9.998], [4.98, 8.376, 12.562], [2.336, 8.826, 7.338], [8.001, 0.536, 9.593], [1.724, 3.545, 10.036], [7.77, 0.373, 6.441], [4.191, 5.452, 5.969], [8.327, 1.754, 12.465], [1.474, 7.513, 7.815], [1.16, 4.363, 15.354], [8.383, 5.905, 6.262], [7.542, 0.557, 8.036], [5.347, 9.317, 7.789], [9.937, 8.491, 6.052], [5.214, 8.133, 8.903], [2.143, 9.734, 5.977], [0.881, 5.718, 11.507], [6.452, 0.062, 13.031], [4.081, 8.415, 9.998], [9.649, 1.877, 11.426], [5.153, 6.782, 7.988], [8.458, 3.424, 8.128], [2.156, 3.352, 13.083], [2.932, 2.97, 9.042], [0.018, 6.728, 15.436], [5.375, 6.476, 6.391], [7.751, 4.289, 14.187], [8.534, 5.994, 7.887], [2.672, 7.405, 11.864], [9.028, 3.075, 6.63], [6.707, 0.81, 10.527], [9.962, 4.847, 9.659], [8.937, 9.77, 6.142], [0.285, 8.353, 11.34], [9.098, 7.178, 5.516], [3.725, 9.862, 5.536], [1.899, 6.135, 7.035], [9.033, 1.762, 9.94], [8.52, 4.809, 8.998], [4.19, 7.58, 11.408], [2.922, 4.879, 6.796], [5.168, 9.394, 6.16], [10.449, 7.977, 7.507], [9.859, 9.637, 11.543], [0.84, 8.941, 5.273], [6.568, 7.788, 9.808], [10.249, 3.318, 11.725], [0.134, 0.595, 11.597], [0.531, 4.349, 10.739], [6.382, 10.398, 5.727], [2.355, 1.893, 7.989], [1.332, 7.179, 10.988], [3.965, 2.285, 10.003], [6.721, 1.357, 12.056], [8.192, 1.866, 5.933], [1.422, 3.022, 14.449], [2.261, 3.598, 6.004], [1.615, 7.205, 9.396], [8.988, 4.465, 5.778], [9.005, 9.315, 14.617], [6.652, 6.433, 10.757], [3.843, 2.16, 23.306], [8.029, 5.868, 16.208], [2.554, 3.913, 23.676], [0.277, 2.212, 18.965], [1.178, 3.912, 22.206], [0.055, 9.162, 21.91], [7.835, 5.655, 21.715], [7.83, 9.157, 21.715], [8.055, 8.916, 18.157], [3.84, 9.16, 23.307], [1.336, 6.258, 17.676], [5.308, 5.661, 21.908], [4.994, 7.41, 23.727], [3.782, 4.734, 19.226], [2.582, 9.16, 21.723], [0.509, 5.544, 19.393], [2.472, 2.14, 15.387], [7.447, 6.306, 14.089], [8.28, 0.07, 15.514], [7.8, 7.409, 23.668], [6.445, 0.487, 19.954], [0.528, 1.082, 17.224], [1.177, 7.413, 22.208], [6.211, 5.384, 17.86], [2.549, 0.41, 23.678], [1.391, 7.854, 16.311], [3.832, 9.183, 19.068], [3.845, 5.66, 23.304], [8.839, 3.419, 16.333], [6.429, 3.912, 22.201], [5.25, 9.426, 14.89], [10.24, 7.413, 23.731], [4.996, 3.911, 23.728], [2.552, 7.413, 23.679], [0.671, 8.937, 18.013], [6.373, 3.876, 20.153], [9.088, 9.16, 23.299], [2.585, 5.664, 21.722], [0.058, 2.163, 21.91], [5.304, 9.163, 21.911], [1.39, 3.723, 20.147], [9.09, 2.162, 23.3], [5.778, 9.386, 18.847], [6.693, 4.083, 16.343], [4.991, 0.412, 23.73], [8.548, 2.515, 14.577], [7.798, 0.413, 23.664], [10.238, 0.411, 23.728], [9.565, 10.056, 17.475], [9.078, 0.985, 18.803], [7.801, 3.914, 23.677], [6.258, 7.233, 19.754], [6.421, 0.412, 22.198], [7.832, 2.169, 21.716], [10.067, 5.131, 16.515], [0.061, 5.663, 21.915], [10.243, 3.91, 23.73], [1.213, 7.345, 20.104], [1.175, 0.412, 22.206], [9.09, 5.659, 23.302], [9.309, 3.407, 19.583], [9.328, 6.018, 18.44], [6.424, 7.412, 22.198], [3.218, 6.87, 16.044], [1.978, 9.187, 19.623], [0.015, 2.189, 14.316], [3.421, 2.008, 18.637], [2.583, 2.158, 21.724], [7.531, 6.935, 17.931], [5.306, 2.163, 21.91], [7.635, 2.294, 19.602], [4.704, 3.555, 16.452], [4.932, 2.09, 17.626], [1.213, 0.507, 20.018], [0.752, 3.942, 17.865], [9.257, 9.568, 13.051], [3.198, 3.144, 20.026], [5.685, 6.261, 14.855], [6.708, 2.671, 17.856], [10.33, 9.314, 15.572], [5.884, 8.078, 17.193], [6.37, 0.281, 15.659], [6.674, 2.054, 15.228], [2.869, 4.702, 16.874], [8.007, 8.096, 14.75], [2.516, 9.51, 15.933], [3.797, 0.258, 12.926], [1.856, 0.618, 16.06], [3.678, 2.247, 12.088], [4.844, 7.674, 15.741], [5.473, 5.418, 19.6], [5.507, 0.319, 17.298]]}, "run_times": ["melt and quench of 2 cells with the learned potential PET-MAD, 64 runs (164 atoms): 2,656 to 9,174 s each on 4 vCPUs (AMD EPYC, Intel Xeon).", "r²SCAN relaxation, 128 runs (164 atoms): 116 to 869 s each on 16 vCPUs (AMD EPYC, Intel Xeon).", "HSE06 single point, 4 runs (164 atoms): 796 to 1,583 s each on 16 vCPUs (Intel Xeon)."]}